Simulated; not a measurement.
{"formula": "Ti3Mn2Fe", "space_group": "P4/mmm", "property": "orbital make-up of the electronic states", "method": {"name": "r²SCAN, with Löwdin's projections of the states", "program": "our DFT code", "known_error": "In our tests on 61 crystals, our DFT code and VASP agreed within 0.05 eV on a centre and 1 point on a share nine times in ten, but another choice of orbitals often changes a share by 10 to 60% of itself, and typically moves a centre by 0.1 eV, or by 0.3 for an early metal's d and 0.7 for a metal's p."}, "notes": ["Our DFT code projects the states on free atoms' orbitals, made orthogonal by Löwdin's method, and our own script averages over energy, so counts and shares are approximate.", "A shell's centre is the mean energy of the middle 80% of its filled states, over all its element's atoms, and its marks are the means around their 10% and 90% points. Its count includes its share of the bonds, so a formally empty shell has one too.", "Energies are from the Fermi level, and states are counted down to −12 eV, or −17 for Ti 3d. A shell may have gaps between its marks, so its centre is a mean and needn't be a level. Weight in a distant band can pull a mark far out, and the centre too.", "Densities of states are of both spins, and are converged to about 5%, except beside narrow peaks and in dips. Those at the Fermi level are averaged over about 0.1 eV, so beside a steep edge they take in its tail.", "The rest of the states lies in shells that aren't named, such as most elements' outer s, or in no orbital, as between the atoms. Most metals' empty p shells aren't projected on, so their neighbours' counts and shares take in part of that weight.", "The remaining notes are on the crystal's structure and ground state.", "r²SCAN puts the magnetic metals Cr, Fe and Co too low in energy beside many of their compounds, so one that has been made can seem unstable, most of all where that element is among its competing phases.", "r²SCAN can give a metal moments that are too large, or that the real one lacks, and can choose the wrong order."], "structure": {"cell": {"a": 3.004, "c": 9.026}, "sites": [["Ti", "1a", 0, 0, 0], ["Ti", "2g", 0, 0, 0.3377], ["Mn", "2h", 0.5, 0.5, 0.1666], ["Fe", "1d", 0.5, 0.5, 0.5]], "relaxed_in": "r²SCAN", "starting_structure": "a calculated one from the Alexandria database"}, "values": {"filled_shells": {"Ti 3d": {"electrons_per_atom": 3.0, "centre_eV": -1.84, "lower_mark_eV": -3.4, "upper_mark_eV": -0.5}, "Mn 3d": {"electrons_per_atom": 5.9, "centre_eV": -1.9, "lower_mark_eV": -3.2, "upper_mark_eV": -0.5}, "Fe 3d": {"electrons_per_atom": 6.9, "centre_eV": -1.91, "lower_mark_eV": -3.2, "upper_mark_eV": -0.7}}, "states_at_the_fermi_level_per_eV_per_atom": 0.71, "mean_states_per_eV_per_atom_in_ranges_from_the_fermi_level": {"−1.5 to 0 eV": 1.26, "−0.3 to 0 eV": 0.87, "0 to 0.3 eV": 0.68, "0 to 1.5 eV": 0.74}, "shares_at_the_fermi_level_percent": {"Mn 3d": 39, "Ti 3d": 33, "Fe 3d": 11, "the rest": 16}, "states_at_the_fermi_level_per_eV_per_atom_of_its_element": {"Ti 3d": 0.47, "Mn 3d": 0.84, "Fe 3d": 0.46}}, "ground_state": {"method": "r²SCAN", "program": "our DFT code", "energy_above_hull_meV_per_atom": 5, "magnetic_order": "ferrimagnetic"}, "notes_on_the_results": {"notes": ["Within 1.5 eV of the Fermi level the density of states, per eV and atom and averaged over about 0.1 eV, is highest (1.72) at the lower end of that range. Within 1.5 eV of the Fermi level it is lowest (0.61) at +0.60 eV."]}, "run_times": {"this_property": ["Our DFT code, r²SCAN single point with density of states (6 atoms, 576 k-points, 3,872-point k-mesh for the density of states, spin-polarised): 38 s on 16 vCPUs (AMD EPYC)."]}}